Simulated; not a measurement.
{"formula": "ZrRhSi", "space_group": "P2_1/m", "property": "plasma frequency and Fermi velocity", "method": {"name": "r²SCAN", "program": "The DFT code and BoltzTraP2 26.3.1", "known_error": "In our tests on 28 metals, its plasma frequencies missed the measured ones by 13% in the median and were mostly too high, most of all in the magnets Fe and FeSn, at 1.7 and 2.6 times the measured."}, "notes": ["BoltzTraP2 interpolated the bands from 1426 irreducible k-points. The sums over the Fermi surface are at 300 K, without spin–orbit coupling. The plasma frequency is Drude's, unscreened. All electrons are taken to have one mean free path λ, which isn't calculated. Correlations that make electrons heavier are left out."], "caution": "The crystal's structure or ground state is in some doubt; see the notes after the results.", "values": {"plasma_frequency_eV": 2.74, "rms_fermi_velocity_1e5_m_per_s": 2.82, "resistivity_times_mean_free_path_1e-16_ohm_m2": 20.3, "lowest_plasma_frequency_eV": 1.54, "highest_plasma_frequency_eV": 4.07, "resistivity_times_mean_free_path_along_best_axis_1e-16_ohm_m2": 10.1, "resistivity_times_mean_free_path_along_worst_axis_1e-16_ohm_m2": 49.9}, "structure": {"cell": {"a": 6.632, "b": 3.807, "c": 11.39, "beta": 90.48}, "sites": [["Zr", "2e", 0.0154, 0.25, 0.2059], ["Zr", "2e", 0.5239, 0.25, 0.1202], ["Zr", "2e", 0.6548, 0.25, 0.4231], ["Rh", "2e", 0.0136, 0.25, 0.5936], ["Rh", "2e", 0.1475, 0.25, 0.9562], ["Rh", "2e", 0.6462, 0.25, 0.7059], ["Si", "2e", 0.2261, 0.25, 0.4144], ["Si", "2e", 0.277, 0.25, 0.7493], ["Si", "2e", 0.771, 0.25, 0.9217]], "relaxed_in": "r²SCAN", "starting_structure": "a calculated one from the Alexandria database"}, "ground_state": {"method": "r²SCAN", "program": "dft", "energy_above_hull_meV_per_atom": 16, "magnetic_order": "none"}, "notes_on_the_results": {"notes": ["The plasma frequency is 4.07 eV along b, 1.92 at 27° from [10−1] and 1.54 at 2° from [101], with a root mean square of 2.74. On their own k-mesh, these sums have 0.58 states per eV and atom at the Fermi level.", "The resistivity times λ is 10.1 × 10⁻¹⁶ Ω m² along b, 34.4 at 28° from a and 49.9 at 2° from [101], with a harmonic mean of 20.3.", "The remaining notes are on the crystal's structure and ground state.", "The crystal lies 16 meV per atom above another structure of this formula, one built by analogy with a form of ZrIrSi, in space group Pnma."]}, "run_times": {"this_property": ["r²SCAN single point with band energies, 8 runs (18 atoms, 150 k-points): from 19 s (bands at 72 k-points) to 66 s (bands at 713 k-points) on 16 vCPUs (Intel Xeon), summing to 5.7 min.", "BoltzTraP2, band interpolation and Boltzmann transport, 4 runs (18 atoms, 8 bands): from 3 s (189 irreducible k-points) to 9 s (1,426 irreducible k-points) on 4 vCPUs (Intel Xeon), summing to 19 s.", "Together these used 93 vCPU-minutes."]}}